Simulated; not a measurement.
{"formula": "CrNbI6", "space_group": "Cm", "property": "orbital make-up of the electronic states", "method": {"name": "r²SCAN+U+rVV10 (U = 1 eV on Cr), with Löwdin's projections of the states", "program": "our DFT code", "known_error": "In our tests on eleven compounds of Cr to Ni, VASP's U, which acts on other orbitals than our DFT code's, gave the d states 1 to 9 points more of the valence edge, in one made the lowest empty state another band's, and moved the d states' centre up by up to 0.4 eV and the anion's p down by up to 0.6 in the five where those were compared, while another choice of orbitals often changes a share by 10 to 60% of itself."}, "notes": ["Our DFT code projects the states on free atoms' orbitals, made orthogonal by Löwdin's method, and our own script averages over energy, so counts and shares are approximate.", "A shell's centre is the mean energy of the middle 80% of its filled states, over all its element's atoms, and its marks are the means around their 10% and 90% points. Its count includes its share of the bonds, so a formally empty shell has one too.", "Energies are from the valence-band top, and states are counted down to −17 eV. A shell may have gaps between its marks, so its centre is a mean and needn't be a level. Weight in a distant band can pull a mark far out, and the centre too.", "The U lowers the filled states of the shell that it acts on and raises the empty ones, so these figures depend on its size.", "The shares of the highest filled and the lowest empty state are means over any states that are degenerate with them. Those within 0.3 eV can differ, since a flatter band nearby can outweigh that state.", "The rest of the states lies in shells that aren't named, such as most elements' outer s, or in no orbital, as between the atoms. Most metals' empty p shells aren't projected on, so their neighbours' counts and shares take in part of that weight.", "These states are calculated without spin–orbit coupling, which would split I 5p.", "The remaining notes are on the crystal's structure and ground state.", "r²SCAN+U+rVV10 can choose the wrong magnetic order, or give one to a crystal that really has none."], "caution": "The crystal's structure or ground state is in some doubt; see the notes after the results.", "structure": {"cell": {"a": 7.105, "b": 12.298, "c": 6.659, "beta": 90.99}, "sites": [["Cr", "2a", 0, 0, 0], ["Nb", "2a", 0.0093, 0, 0.4729], ["I", "2a", 0.3194, 0, 0.7287], ["I", "2a", 0.6777, 0, 0.2392], ["I", "4b", 0.1641, 0.1618, 0.2264], ["I", "4b", 0.3496, 0.3445, 0.7386]], "relaxed_in": "r²SCAN+U+rVV10 (U = 1 eV on Cr)", "starting_structure": "a calculated one, made by putting other elements into a structure from the Materials Project or the Crystallography Open Database and relaxing it with the learned potential PET-OMat"}, "values": {"filled_shells": {"Cr 3d": {"electrons_per_atom": 4.7, "centre_eV": -2.75, "lower_mark_eV": -4.3, "upper_mark_eV": -1.2}, "Nb 4d": {"electrons_per_atom": 4.0, "centre_eV": -2.71, "lower_mark_eV": null, "upper_mark_eV": -0.1}, "I 5p": {"electrons_per_atom": 5.2, "centre_eV": -2.79, "lower_mark_eV": -4.4, "upper_mark_eV": -1.3}}, "shares_within_0.3_eV_of_the_valence_band_top_percent": {"Nb 4d": 49, "I 5p": 33, "Cr 3d": 15, "the rest": 2}, "shares_within_0.3_eV_of_the_conduction_band_bottom_percent": {"Nb 4d": 41, "I 5p": 35, "Cr 3d": 22, "the rest": 2}, "shares_of_the_highest_filled_state_percent": {"Nb 4d": 41, "I 5p": 38, "Cr 3d": 19, "the rest": 2}, "shares_of_the_lowest_empty_state_percent": {"I 5p": 39, "Nb 4d": 32, "Cr 3d": 26, "the rest": 3}}, "ground_state": {"method": "r²SCAN+U+rVV10", "program": "our DFT code", "energy_above_hull_meV_per_atom": 58, "magnetic_order": "antiferromagnetic"}, "notes_on_the_results": {"notes": ["Part of Nb 4d lies far down, among the s bands, which pull its lower mark down to −6.9 eV, so that isn't given as a value.", "The remaining notes are on the crystal's structure and ground state.", "The crystal's relaxation began in space group P-31m with 8 atoms in the primitive cell, and didn't keep that symmetry.", "Against the structure on which the magnetic orders were first compared, the lowest one's relaxation strains the crystal by up to 1.0% and shifts atoms by up to 0.11 Å.", "The electrons with a U may settle in several states, and this is the lowest that a search found in this cell.", "The crystal has moments on Nb, which has no U, and in our tests on such compounds so narrow a gap in r²SCAN+U+rVV10 was typically a seventh of HSE06's."]}, "run_times": {"this_property": ["Our DFT code, r²SCAN+U+rVV10 single point with density of states (16 atoms, 80 k-points, 324-point k-mesh for the density of states, spin-polarised): 5.0 min on 16 vCPUs (Intel Xeon)."]}}